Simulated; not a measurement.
{"formula": "Y2NbRu5Si2", "space_group": "P4/mbm", "property": "electric field gradients and quadrupole couplings", "method": {"name": "r²SCAN", "program": "dft", "known_error": "In our tests on 74 crystals, 83 quadrupole couplings of various elements lay typically 10% from the measured ones, and within 25% four times in five, though small ones can be far off."}, "notes": ["The gradients are for atoms at rest. Vzz is the tensor's principal value of largest size. A coupling is the size of eQVzz/h, for the isotope's tabulated quadrupole moment Q (Stone, IAEA, INDC(NDS)-0833, 2021). A site's number counts its element's sites in the structure's order."], "caution": "Some of these results are doubtful; see the notes after them.", "structure": {"cell": {"a": 10.021, "c": 3.218}, "sites": [["Y", "4g", 0.1734, 0.6734, 0], ["Nb", "2a", 0, 0, 0], ["Ru", "2c", 0, 0.5, 0.5], ["Ru", "8j", 0.0679, 0.2084, 0.5], ["Si", "4g", 0.3742, 0.8742, 0]], "relaxed_in": "r²SCAN", "starting_structure": "a calculated one from the Alexandria database"}, "values": {"sites": {"Y": {"Vzz_1e21_V_per_m2": 9.0, "asymmetry": 0.58}, "Nb": {"Vzz_1e21_V_per_m2": -1.76, "asymmetry": 0.0, "Vzz_axis": "along c", "isotope": "93Nb", "quadrupole_coupling_size_MHz": 13.6, "highest_NQR_line_MHz": 2.26}, "Ru1": {"Vzz_1e21_V_per_m2": 8.17, "asymmetry": 0.29, "isotope": "101Ru", "quadrupole_coupling_size_MHz": 90.8, "highest_NQR_line_MHz": 26.8}, "Ru2": {"Vzz_1e21_V_per_m2": -4.28, "asymmetry": 0.27, "isotope": "101Ru", "quadrupole_coupling_size_MHz": 47.6, "highest_NQR_line_MHz": 14.1}, "Si": {"Vzz_1e21_V_per_m2": 0.3, "asymmetry": 0.7}}}, "ground_state": {"method": "r²SCAN", "program": "dft", "energy_above_hull_meV_per_atom": 0, "magnetic_order": "none"}, "notes_on_the_results": {"notes": ["By Löwdin's projections, Nb's d orbitals hold 4.02 electrons, and dxy + dx²−y² − (dxz + dyz)/2 − dz² is −0.08, with z along the axis of Vzz. These counts move charge from anions to cations, so they compare only between sites with like neighbours, and to about 0.03 electron. A positive imbalance makes Vzz more positive, but uneven p orbitals, which aren't counted, often outweigh it.", "At Y, Ru1, Ru2 and Si, a coarser mesh of k-points may change the gradient by up to a quarter, or by 0.04 × 10²¹ V/m² where it is small."]}, "run_times": {"this_property": ["r²SCAN single point with electric field gradients, 2 runs (20 atoms): 10 s (288 k-points) and 24 s (600 k-points) on 16 vCPUs (Intel Xeon).", "r²SCAN single point (20 atoms, 288 k-points): 26 s on 16 vCPUs (Intel Xeon).", "Together these used 16 vCPU-minutes."]}}